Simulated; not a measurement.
{"formula": "TlPbPS4", "space_group": "Pnma", "property": "lattice thermal conductivity", "of": {"temperature_K": 300}, "method": {"name": "harmonic phonons by finite displacements in r²SCAN+rVV10", "program": "Our DFT code for the forces and phonopy 4.13 for the interpolation, with our own scripts for the force constants and sums", "known_error": "In our tests of r²SCAN, 11 of 136 crystals with a measured structure had an imaginary mode, and in 7 crystals whose lowest mode was at 20i to 73i cm⁻¹, VASP's lay within 9 cm⁻¹ of it."}, "notes": ["The vibrations are calculated without spin–orbit coupling, which can shift them with such heavy atoms.", "The remaining notes are on the crystal's structure and ground state.", "The gap in r²SCAN+rVV10 is typically 20 to 30% too narrow, by our tests.", "With spin–orbit coupling a gap in r²SCAN+rVV10 is usually too narrow, so it needn't be nearer the real one than the gap without."], "caution": "Some of these results are doubtful; see the notes after them.", "values": {"conductivity_W_per_m_K": null}, "structure": {"cell": {"a": 12.284, "b": 6.571, "c": 8.663}, "sites": [["Tl", "4c", 0.1063, 0.25, 0.1263], ["Pb", "4c", 0.1313, 0.25, 0.6066], ["P", "4c", 0.3468, 0.25, 0.8738], ["S", "4c", 0.432, 0.25, 0.0776], ["S", "4c", 0.4489, 0.25, 0.6873], ["S", "8d", 0.2469, 0.0014, 0.8641]], "relaxed_in": "r²SCAN+rVV10", "starting_structure": "a measured one from the Crystallography Open Database"}, "ground_state": {"method": "r²SCAN+rVV10", "program": "our DFT code", "energy_above_hull_meV_per_atom": 0, "magnetic_order": "none"}, "notes_on_the_results": {"notes": ["No conductivity was calculated, since the Boltzmann equation needs every phonon to be real.", "There are imaginary modes at 4 of the 8 wavevectors that were calculated. The lowest calculated mode is 39i cm⁻¹ at Γ. It has 56% of its kinetic energy on S and 37% on Pb, and moves the atoms mostly along b. S moves furthest. So the crystal would distort at 0 K, unless zero-point motion prevents it. Heat can make such a structure stable, which harmonic phonons can't show."]}, "run_times": {"this_property": ["Our DFT code, r²SCAN+rVV10 single point, 110 runs: from 15 s (28 atoms, 32 k-points) to 57 s (56 atoms, 16 k-points) on 16 vCPUs (AMD EPYC), summing to 56 min.", "Our DFT code, r²SCAN DFPT permittivity and Born charges with their ground state (28 atoms, 24 k-points, further k-points of its own for the field's response): 1.7 min on 16 vCPUs (AMD EPYC).", "phonopy, phonon spectrum and thermal properties from given force constants (28 atoms): 4 s on 4 vCPUs (AMD EPYC).", "phonopy, phonon density of states from given force constants (28 atoms): 2 s on 4 vCPUs (AMD EPYC).", "Together these used 15 vCPU-hours."]}}